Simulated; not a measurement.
{"formula": "Mn3IrSi", "space_group": "P2_13", "property": "magnetic moments under pressure", "method": {"name": "r²SCAN, from cells of slightly less and more volume with the shape and atoms relaxed, at 0 K", "program": "dft", "known_error": "In our tests of r²SCAN on three strongly magnetic metals, the net moment's fall with pressure was within 12% of the measured one in two of them, but three times too small in YFe₂, and in 29 crystals whose d ln m/d ln V was 1 or more, another meta-GGA found no magnetic order in half, and typically differed by a factor of two in the rest."}, "notes": ["r²SCAN can give V, Cr or Mn moments that are too large, or that the real metal lacks, and may then make it far too soft. In one test, on ten metals in which a third or more of the atoms were of those elements and had at least 1 μB, three bulk moduli were 24 to 43% below the measured ones, and the rest within 18%.", "The values leave out spin–orbit coupling.", "The remaining notes are on the crystal's structure and ground state.", "r²SCAN can give a metal moments that are too large, or that the real one lacks, and can choose the wrong order.", "r²SCAN's large moments on Mn made several metals' volumes over 5% too large in our tests."], "caution": "The crystal's structure or ground state is in some doubt; see the notes after the results.", "values": {"log_moment_slope_with_log_volume": 0.71, "hydrostatic_bulk_modulus_GPa": 145}, "structure": {"cell": {"a": 6.526}, "sites": [["Mn", "12b", 0.0439, 0.1308, 0.7946], ["Ir", "4a", 0.5671, 0.5671, 0.5671], ["Si", "4a", 0.1863, 0.1863, 0.1863]], "relaxed_in": "r²SCAN", "starting_structure": "a calculated one from the Materials Project"}, "ground_state": {"method": "r²SCAN", "program": "dft", "energy_above_hull_meV_per_atom": 0, "magnetic_order": "ferrimagnetic", "kind_of_order_is_decided_in_this_method": false}, "notes_on_the_results": {"notes": ["With 2% less and more volume (steps of 0.02 in ln V), and the shape and atoms relaxed, in the same magnetic order, the pressure changes by +3.04 and −2.78 GPa, which is a bulk modulus of 145 GPa.", "The integral of the spin density's size, which is 2.38 μB per atom, changes by −1.45% when squeezed and by +1.39% when stretched, so d ln m/d ln V is 0.71. The net moment changes by −0.035 and +0.038 μB per formula unit.", "The remaining notes are on the crystal's structure and ground state.", "The magnetic order is undecided, since the lowest states are too close to rank with confidence.", "A non-collinear magnetic order, of which none was calculated, is likely to be lower.", "In its magnetic order, a distortion strains the crystal by up to 1.6% and shifts atoms by up to 0.07 Å, which is averaged out in the structure that is given."]}, "run_times": {"this_property": ["r²SCAN relaxation in a fixed cell, 6 runs (20 atoms, 320 k-points, spin-polarised): from 2.4 min to 3.3 min (both of those: 4 steps) on 16 vCPUs (AMD EPYC), summing to 17 min."]}}